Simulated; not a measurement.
{"material": "amorphous SiO₂/largely crystalline HfO₂ with an oxide layer of 75% Na and 25% Tb", "family": "dipole layers between amorphous silica and largely crystalline hafnia", "design": {"dopant": "Na", "codopant": "Tb", "share": 25}, "added_cations_1e14_per_cm2": {"Na": 5.44, "Tb": 1.81}, "method": "Learned potentials made this structure. NEP89 quenched the two films, and PET-MAD relaxed them, and then, with every mass set to 25 u, melted the middle of the stack at 5000 K, held it at 3200 K for 4.5 ps, cooled it to 1400 K in 9 ps and then to 100 K, and relaxed it. r²SCAN in our DFT code at 500 eV (PAW, Γ point, dipole correction) then relaxed it for up to 12 steps, towards 0.12 eV/Å. Atoms tagged 0 stayed where the potentials put them, and those tagged 2 moved as one body. The undoped stacks' and crystalline oxides' values were calculated beforehand in our DFT code, with the same PAW files. A threshold shift is the vacuum step of a blank, which is the same stack with a layer of HfO₂, less this stack's. The learned potential is poor for open 4f shells, so it melted Y in place of Tb, and only the DFT relaxation tells the two apart. There Tb is trivalent, with its 4f electrons held in the core, so their levels are left out of the gap.", "check_against_measurements": "This method missed its check: for six elements, differences between mean shifts were 0.32 V off, where 0.25 was allowed and predicting no change gives 0.44. That supports a large change's direction, and not its size. The other quantities are unchecked. No measured shift was compared for Na. No measured shift was compared for Tb.", "limits": "There is no silicon channel, gate metal or fixed charge, and the layer was put at the interface by hand. The potentials have no explicit long-range electrostatics. PET-MAD's energies favour large dipoles more than r²SCAN's do, so it probably exaggerates differences between layers. The slab's free faces can set its gap. The melt's height is fixed by an assumed volume for each oxide, which the added thickness mostly repeats.", "note": "This is one small glass. Its step scatters from glass to glass by 0.6 to 1.2 V, depending on the layer, so only the mean of many is a prediction. A state's shares are as our DFT code divides it among the atoms, and another division would give other shares.", "caution": "Some of these results are doubtful; see the notes after them.", "zero_of_the_shifts": "The blank only adds HfO₂ to HfO₂, which should shift nothing, yet its vacuum step lies 0.26 ± 0.05 V from that of the stack with no layer, for an unknown cause. So the zero of these shifts is unsure by about that much, and those from the blank were mostly more negative than the measured ones.", "threshold_shift_of_all_cells_V": {"mean": -1.317, "standard_error": 0.083, "cells": 126, "mean_from_the_stack_with_no_layer": -1.059}, "r2SCAN": {"vacuum_step_hafnia_less_silica_eV": 0.841, "slab_gap_eV": 2.945, "highest_filled_state_shares": {"O": 0.94, "Si": 0.0, "Hf": 0.05, "Na": 0.01, "Tb": 0.0}, "lowest_empty_state_shares": {"O": 0.65, "Si": 0.18, "Hf": 0.02, "Na": 0.16, "Tb": 0.0}, "threshold_shift_V": -2.747, "largest_force_left_eV_per_angstrom": 0.07, "dopants": {"Na": {"effective_coordination_number": 4.16, "oxygen_bond_angstrom": 2.373, "share_of_its_oxygens_on_Si": 0.5, "share_of_its_oxygens_on_Hf": 0.77}, "Tb": {"effective_coordination_number": 4.76, "oxygen_bond_angstrom": 2.265, "share_of_its_oxygens_on_Si": 0.09, "share_of_its_oxygens_on_Hf": 1.0}}, "Si_O_Si_bridges": 43, "oxygens_on_one_Si": 11, "O_O_bonds": 0}, "structure_from_the_learned_potentials": {"cell_angstrom": [10.5, 10.5, 29.0], "elements": "O O O O O Si O Si O O O O Si O Si O Si O Si O O O O Si O Si Si Si O Si O O O Si O Si Si O Si Si O O Si O O Si O Si O O O O O O O Si Si O O O O Si O O O O O O Si O O Si O Hf O O O O Hf Hf O O Hf O O Hf O O Hf O Hf O O O O O Hf O Hf O O O O O O O Hf O O O Hf Hf Hf O O Hf O Hf Hf O O O Hf Hf Hf O O O O O O Hf Hf Hf O O Hf O O O O O O Hf Na Na O Na Tb Na O O O Na O Tb Na O", "tags": "00010111010101100110000000010110111000000010110111001100010111111011110112222121121122112121222212112222122121122112121222111122211211121111121211111111111111", "positions_angstrom": [[1.98, 3.914, 8.215], [7.871, 2.614, 8.333], [5.545, 5.747, 6.837], [4.26, 6.818, 9.05], [4.013, 0.08, 6.257], [1.736, 1.845, 12.193], [3.44, 4.983, 10.711], [2.0, 4.878, 11.42], [9.98, 6.447, 5.455], [6.877, 3.72, 12.209], [4.756, 4.007, 8.604], [5.308, 8.348, 10.88], [0.583, 4.335, 8.944], [5.908, 1.347, 12.249], [3.943, 8.847, 11.708], [0.914, 9.46, 9.194], [7.845, 2.907, 6.718], [8.352, 1.711, 13.319], [2.077, 10.456, 9.776], [8.814, 4.104, 6.197], [8.344, 1.584, 5.882], [6.611, 7.559, 8.514], [1.002, 4.284, 5.801], [5.262, 9.753, 6.873], [1.362, 9.98, 6.681], [8.335, 0.04, 6.405], [10.143, 5.045, 6.296], [9.673, 2.61, 13.793], [5.351, 8.254, 6.249], [6.928, 7.638, 15.873], [9.569, 4.087, 13.159], [2.798, 0.661, 8.508], [7.932, 6.199, 12.088], [7.307, 2.158, 12.168], [3.179, 1.527, 12.884], [9.176, 7.733, 6.094], [5.084, 4.227, 7.035], [10.095, 8.07, 7.39], [2.203, 3.553, 6.627], [0.196, 9.522, 7.746], [6.27, 3.27, 6.467], [4.989, 9.603, 8.46], [4.67, 0.872, 13.218], [9.394, 0.018, 7.66], [8.179, 1.925, 10.782], [4.589, 5.295, 9.662], [2.123, 1.965, 6.322], [1.773, 7.286, 13.395], [10.384, 0.116, 18.756], [7.748, 8.182, 17.161], [6.756, 10.362, 6.744], [8.835, 9.25, 5.476], [3.049, 7.696, 12.32], [4.539, 9.784, 12.87], [10.26, 2.956, 9.117], [2.582, 0.539, 6.909], [6.294, 7.138, 6.967], [3.168, 9.587, 10.528], [7.734, 7.048, 6.286], [5.891, 8.832, 15.433], [8.394, 4.476, 10.158], [7.289, 4.983, 11.286], [0.475, 1.686, 13.206], [1.851, 5.666, 12.76], [1.411, 0.863, 10.93], [10.331, 5.324, 7.898], [5.982, 5.457, 10.461], [0.851, 5.247, 10.261], [8.698, 2.951, 9.644], [1.757, 3.307, 11.606], [3.7, 4.014, 6.219], [5.247, 8.142, 9.256], [7.281, 6.087, 18.636], [2.039, 7.326, 22.017], [5.537, 0.643, 23.545], [0.289, 0.957, 21.718], [5.536, 3.45, 23.483], [1.254, 2.148, 17.211], [9.04, 2.076, 22.012], [7.166, 1.476, 18.932], [6.907, 3.36, 18.204], [2.037, 0.644, 23.54], [3.777, 7.994, 19.078], [7.666, 10.049, 19.142], [5.541, 8.704, 23.491], [5.54, 7.327, 22.022], [5.444, 1.616, 19.964], [1.714, 5.128, 17.72], [3.79, 9.992, 23.116], [2.048, 7.111, 19.872], [0.291, 9.994, 23.114], [2.431, 9.649, 19.343], [3.789, 0.958, 21.725], [9.04, 5.891, 23.542], [5.534, 5.89, 23.545], [7.293, 8.735, 21.54], [3.734, 0.782, 19.29], [0.289, 6.21, 21.723], [0.294, 2.044, 19.006], [5.531, 7.595, 19.942], [2.038, 5.89, 23.538], [3.789, 6.21, 21.722], [2.035, 3.451, 23.478], [7.288, 6.211, 21.73], [10.067, 3.807, 18.344], [3.782, 3.48, 21.528], [0.286, 4.74, 23.107], [6.875, 0.833, 17.02], [0.289, 8.731, 21.537], [4.189, 1.593, 17.61], [0.305, 3.916, 16.493], [3.785, 4.74, 23.109], [5.538, 2.076, 22.016], [2.173, 2.193, 19.854], [6.118, 6.252, 16.098], [7.29, 9.993, 23.121], [4.807, 9.679, 18.387], [2.038, 2.075, 22.009], [5.231, 10.435, 16.486], [2.042, 8.702, 23.486], [9.038, 3.452, 23.481], [0.284, 3.481, 21.524], [9.276, 6.04, 13.83], [3.099, 5.548, 16.383], [0.498, 8.862, 19.279], [8.903, 2.048, 19.889], [7.287, 3.484, 21.53], [7.289, 0.961, 21.731], [9.041, 8.703, 23.494], [3.099, 10.332, 16.034], [2.004, 4.086, 15.368], [7.287, 4.741, 23.114], [7.384, 8.126, 19.235], [2.063, 8.691, 15.985], [9.29, 7.662, 19.782], [9.044, 0.644, 23.542], [5.972, 4.971, 17.692], [4.434, 4.112, 16.385], [0.555, 8.424, 17.295], [4.221, 5.625, 18.605], [3.352, 7.595, 17.14], [3.798, 8.734, 21.535], [2.39, 6.847, 14.901], [9.04, 7.33, 22.022], [9.46, 6.543, 17.586], [6.341, 7.788, 13.048], [9.863, 5.519, 15.622], [8.357, 4.423, 19.711], [3.096, 2.253, 15.904], [10.307, 9.834, 13.149], [9.762, 2.567, 15.369], [1.561, 8.894, 14.028], [7.944, 7.397, 14.59], [8.88, 10.145, 17.016], [0.091, 7.268, 13.026], [2.596, 4.842, 19.676], [9.517, 6.7, 10.07], [4.947, 1.205, 14.748]]}, "structure_after_r2SCAN": {"cell_angstrom": [10.5, 10.5, 29.0], "elements": "O O O O O Si O Si O O O O Si O Si O Si O Si O O O O Si O Si Si Si O Si O O O Si O Si Si O Si Si O O Si O O Si O Si O O O O O O O Si Si O O O O Si O O O O O O Si O O Si O Hf O O O O Hf Hf O O Hf O O Hf O O Hf O Hf O O O O O Hf O Hf O O O O O O O Hf O O O Hf Hf Hf O O Hf O Hf Hf O O O Hf Hf Hf O O O O O O Hf Hf Hf O O Hf O O O O O O Hf Na Na O Na Tb Na O O O Na O Tb Na O", "tags": "00010111010101100110000000010110111000000010110111001100010111111011110112222121121122112121222212112222122121122112121222111122211211121111121211111111111111", "positions_angstrom": [[1.98, 3.914, 8.215], [7.871, 2.614, 8.333], [5.545, 5.747, 6.837], [4.273, 6.809, 9.069], [4.013, 0.08, 6.257], [1.819, 1.77, 12.238], [3.493, 4.933, 10.717], [2.066, 4.788, 11.435], [9.98, 6.447, 5.455], [6.921, 3.7, 12.198], [4.756, 4.007, 8.604], [5.39, 8.336, 10.867], [0.583, 4.335, 8.944], [5.979, 1.293, 12.158], [4.007, 8.796, 11.675], [0.914, 9.46, 9.194], [7.845, 2.907, 6.718], [8.395, 1.701, 13.339], [2.119, 10.408, 9.779], [8.814, 4.104, 6.197], [8.344, 1.584, 5.882], [6.611, 7.559, 8.514], [1.002, 4.284, 5.801], [5.262, 9.753, 6.873], [1.362, 9.98, 6.681], [8.335, 0.04, 6.405], [10.143, 5.045, 6.296], [9.752, 2.566, 13.792], [5.351, 8.254, 6.249], [7.244, 7.595, 15.806], [9.661, 4.021, 13.104], [2.798, 0.661, 8.508], [8.016, 6.174, 12.101], [7.366, 2.141, 12.167], [3.271, 1.475, 12.944], [9.176, 7.733, 6.094], [5.084, 4.227, 7.035], [10.095, 8.07, 7.39], [2.203, 3.553, 6.627], [0.196, 9.522, 7.746], [6.27, 3.27, 6.467], [4.989, 9.603, 8.46], [4.786, 0.815, 13.181], [9.394, 0.018, 7.66], [8.234, 1.901, 10.78], [4.632, 5.288, 9.68], [2.123, 1.965, 6.322], [1.916, 7.214, 13.37], [10.824, 0.024, 18.712], [8.074, 8.124, 17.081], [6.756, 10.362, 6.744], [8.835, 9.25, 5.476], [3.117, 7.623, 12.239], [4.591, 9.734, 12.839], [10.26, 2.956, 9.117], [2.582, 0.539, 6.909], [6.294, 7.138, 6.967], [3.224, 9.492, 10.46], [7.734, 7.048, 6.286], [6.186, 8.758, 15.335], [8.42, 4.464, 10.153], [7.341, 4.979, 11.291], [0.528, 1.606, 13.205], [1.939, 5.569, 12.782], [1.52, 0.791, 10.969], [10.331, 5.324, 7.898], [6.028, 5.457, 10.467], [0.908, 5.186, 10.286], [8.709, 2.945, 9.647], [1.844, 3.218, 11.608], [3.7, 4.014, 6.219], [5.258, 8.136, 9.256], [7.667, 6.006, 18.512], [2.467, 7.208, 21.932], [5.964, 0.525, 23.459], [0.716, 0.839, 21.633], [5.963, 3.332, 23.397], [1.54, 2.062, 17.087], [9.467, 1.958, 21.927], [7.574, 1.386, 18.84], [7.26, 3.261, 18.106], [2.464, 0.526, 23.454], [4.184, 7.871, 18.98], [8.07, 9.958, 19.042], [5.968, 8.586, 23.406], [5.967, 7.21, 21.936], [5.866, 1.48, 19.873], [2.098, 5.03, 17.621], [4.217, 9.874, 23.031], [2.452, 7.003, 19.784], [0.718, 9.876, 23.029], [2.849, 9.522, 19.278], [4.216, 0.84, 21.639], [9.467, 5.773, 23.457], [5.962, 5.772, 23.459], [7.72, 8.618, 21.454], [4.141, 0.66, 19.237], [0.716, 6.092, 21.637], [0.69, 1.961, 18.939], [5.933, 7.5, 19.857], [2.465, 5.772, 23.452], [4.216, 6.093, 21.637], [2.463, 3.333, 23.392], [7.716, 6.093, 21.644], [10.478, 3.76, 18.306], [4.21, 3.362, 21.442], [0.714, 4.622, 23.022], [7.249, 0.728, 16.922], [0.716, 8.613, 21.451], [4.529, 1.477, 17.54], [0.637, 3.848, 16.436], [4.212, 4.622, 23.023], [5.965, 1.958, 21.93], [2.587, 2.082, 19.747], [6.475, 6.177, 15.986], [7.718, 9.876, 23.035], [5.194, 9.565, 18.28], [2.465, 1.957, 21.923], [5.584, 10.375, 16.421], [2.469, 8.584, 23.401], [9.465, 3.334, 23.396], [0.711, 3.364, 21.438], [9.482, 5.966, 13.815], [3.449, 5.461, 16.267], [0.91, 8.763, 19.239], [9.313, 1.953, 19.786], [7.714, 3.367, 21.444], [7.716, 0.843, 21.646], [9.468, 8.585, 23.409], [3.423, 10.223, 15.946], [2.31, 4.015, 15.268], [7.714, 4.623, 23.028], [7.781, 8.042, 19.18], [2.387, 8.593, 15.948], [9.695, 7.566, 19.698], [9.471, 0.526, 23.456], [6.35, 4.888, 17.601], [4.776, 4.021, 16.288], [0.903, 8.314, 17.257], [4.616, 5.535, 18.539], [3.713, 7.48, 17.038], [4.225, 8.616, 21.449], [2.67, 6.776, 14.809], [9.467, 7.212, 21.937], [9.828, 6.488, 17.531], [6.528, 7.85, 13.074], [10.183, 5.477, 15.545], [8.727, 4.34, 19.62], [3.417, 2.171, 15.835], [10.287, 9.662, 13.404], [9.918, 2.583, 15.36], [1.677, 8.789, 14.044], [8.266, 7.422, 14.519], [9.283, 10.024, 17.008], [0.234, 7.213, 12.888], [2.96, 4.744, 19.607], [9.846, 6.798, 10.687], [5.22, 1.144, 14.668]]}, "notes_on_the_results": {"known_limit": "Where our DFT code holds a lanthanide's 4f shell in the core, it uses pslibrary's PAW files with an added f projector. That projector was set by agreement with VASP, so a repeat in VASP isn't wholly independent. "}, "run_times": ["melt and quench of 2 cells with the learned potential PET-MAD, 64 runs (158 atoms): 2,491 to 6,196 s each on 4 vCPUs (AMD EPYC, Intel Xeon).", "r²SCAN relaxation in our DFT code, 127 runs (158 atoms): 100 to 1,220 s each on 16 vCPUs (AMD EPYC, Intel Xeon).", "HSE06 single point in our DFT code, 4 runs (158 atoms): 748 to 918 s each on 16 vCPUs (Intel Xeon)."]}